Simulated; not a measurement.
{"formula": "MnTiO3", "space_group": "R-3", "property": "quasiparticle band gap", "method": {"name": "G₀W₀ from r²SCAN, without phonons or spin–orbit coupling, but for the values that name the coupling", "program": "VASP 6.6.1", "known_error": "In our tests on 16 magnetic insulators of 3d metals, G₀W₀ from r²SCAN missed the measured gap, mostly an optical one, by 0.35 eV on average and by 1.1 at worst, and was usually too narrow."}, "notes": ["The d orbitals of Mn are filled as in the ground state, but neither r²SCAN nor G₀W₀ has a U.", "Excitations within a partly filled d shell can absorb light far below this gap.", "VASP gives the quasiparticle levels, in the ground state's magnetic order, and our own scripts extrapolate them in k-points and basis and interpolate them between k-points.", "Coordinates of k are in the reciprocal axes of the conventional cell.", "The remaining notes are on the crystal's structure and ground state.", "r²SCAN+U can choose the wrong magnetic order, or give one to a crystal that really has none."], "caution": "Some of these results are doubtful; see the notes after them.", "values": {"band_gap_eV": 3.33, "gap_type": "indirect, but nearly direct", "valence_top_at": "zone-boundary point k = (0.5, 0, 0.5)", "conduction_bottom_at": "near k = (0.08, 0.38, 0.33)", "least_direct_gap_eV": 3.37, "least_direct_gap_at": "near k = (0.08, 0.4, 0.08)", "numerical_error_eV": 0.07, "band_gap_with_spin_orbit_eV": 3.33, "band_gap_in_r²SCAN_eV": 2.06, "quasiparticle_weight_at_valence_top": 0.69, "quasiparticle_weight_at_conduction_bottom": 0.7}, "structure": {"cell": {"a": 5.143, "c": 14.29}, "sites": [["Mn", "6c", 0, 0, 0.1408], ["Ti", "6c", 0, 0, 0.3525], ["O", "18f", 0.015, 0.3775, 0.9227]], "relaxed_in": "r²SCAN+U (U = 1.7 eV on Mn and 1.4 eV on Ti)", "starting_structure": "a measured one from the Crystallography Open Database"}, "ground_state": {"method": "r²SCAN+U", "program": "our DFT code", "energy_above_hull_meV_per_atom": 0, "band_gap_eV": 2.64, "magnetic_order": "antiferromagnetic"}, "notes_on_the_results": {"notes": ["Other k-points, in another valley or along a flat band, lie so near an edge in energy that whether the gap is direct is too close to tell.", "By their charge within the atoms' spheres, at the nearest k-points that were calculated, the states at the top are 59% Mn d and 24% O p, and those at the bottom 66% Ti d. In these runs r²SCAN's own gap is 2.06 eV, and these two states lie 2.09 eV apart in it. The electrons' permittivity ε∞, in the RPA on r²SCAN's orbitals, is 5.9 on the finest mesh. The quasiparticles' weights Z are 0.69 at the top and 0.70 at the bottom.", "Convergence: meshes of 8 and 16 k-points, with the screening and the empty bands cut off at 100 eV, put the two edge states 3.51 eV apart. Extrapolating the mesh changes that by +0.01 eV, and extrapolating the basis by −0.18 eV. These steps are numerical, and only their sum is G₀W₀'s gap. The basis's effect was found on a coarse mesh, with cutoffs of up to 400 eV, and carried to these states by a fit on their orbitals. The gap's numerical error is about ±0.07 eV, mostly from the basis.", "With spin–orbit coupling and the spins along c, the gap is 3.33 eV. The shifts are those of like states in self-consistent r²SCAN+U, at the edges' k-points and others near them in energy. That run has a U of 4 eV, starts from the collinear filling of the d orbitals, and tries no other."]}, "run_times": {"this_property": ["VASP, G₀W₀@r²SCAN quasiparticle energies with ground states in r²SCAN+U and r²SCAN, 4 runs (10 atoms, spin-polarised): from 2.4 min (4 k-points, 288 bands, 100 eV screening cutoff) to 7.5 min (4 k-points, 1,088 bands, 260 eV screening cutoff) on 16 vCPUs, summing to 20 min.", "VASP, G₀W₀@r²SCAN quasiparticle energies with ground states in r²SCAN+U and r²SCAN (10 atoms, 4 k-points, 2,016 bands, 400 eV screening cutoff, spin-polarised): 23 min on 32 vCPUs (AMD EPYC).", "VASP, r²SCAN+U band energies with and without spin–orbit coupling, including ground states in r²SCAN+U and r²SCAN (10 atoms, 4 k-points, spin-polarised): 5.0 min on 16 vCPUs (AMD EPYC).", "Together these used 19 vCPU-hours."]}}